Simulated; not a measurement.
{"formula": "CuWO4", "space_group": "P-1", "property": "a magnetic insulator's quasiparticle gap, and each spin's band edges", "method": {"name": "spin-polarised G₀W₀, starting from the crystal as relaxed in r²SCAN+U (U = 3 eV on Cu and 3 eV on W)", "program": "VASP 6.6.1; our DFT code", "settings": {"start": "r²SCAN+U"}, "as_run": ["G₀W₀ from r²SCAN+U, by VASP, on its structure and magnetic order from r²SCAN+U, with the screening's full dependence on frequency and without spin–orbit coupling or phonons. The start has a U of 3 eV on Cu and 3 eV on W, on which the result depends. G₀W₀'s self-energy takes that term's place.", "The shifts are those of like states in self-consistent r²SCAN+U, at the edges' k-points and others near them in energy. That run has a U of 4 eV, starts from the collinear filling of the d orbitals, and tries no other."], "by_quantity": ["band gap, least direct gap: G₀W₀ from r²SCAN+U", "band gap: G₀W₀ from r²SCAN+U with spin–orbit coupling"], "spin_orbit_shift_from": {"band gap": "r²SCAN+U"}, "in_general": "One step of many-body perturbation theory corrects each spin's band edges, in the ground state's magnetic order. Multiplets and phonons are left out, as is spin–orbit coupling unless named. Against 15 magnets' measured, mostly optical gaps, G₀W₀ from r²SCAN missed by 0.35 eV on average. From HSE06 it was near for Mn²⁺, and otherwise 0.8–1.8 eV too wide. In one more, nearly gapless in r²SCAN, both were far too narrow. VASP calculates every self-energy. Our own scripts extrapolate its results in mesh and basis, carry the basis's effect from state to state by a fit, interpolate between k-points, and add spin–orbit shifts from r²SCAN+U, or else PBEsol+U.", "caveats": ["In tests on several magnets, a second GW code with other pseudopotentials gave gaps up to 0.6 eV wider or narrower, which the stated numerical error doesn't cover."]}, "caution": "Some of these results are doubtful; see the notes after them.", "structure": {"cell": {"a": 4.719, "b": 4.881, "c": 5.863, "alpha": 88.02, "beta": 82.64, "gamma": 87.22}, "sites": [["Cu", "2i", 0.0049, 0.2466, 0.3426], ["W", "2i", 0.4801, 0.2547, 0.827], ["O", "2i", 0.2355, 0.9035, 0.3803], ["O", "2i", 0.2496, 0.4276, 0.6477], ["O", "2i", 0.2843, 0.9474, 0.9099], ["O", "2i", 0.2858, 0.4298, 0.1191]], "relaxed_in": "r²SCAN+U (U = 3 eV on Cu and 3 eV on W)", "starting_structure": "a measured one from the Crystallography Open Database"}, "values": {"band_gap_by_G₀W₀_from_r²SCAN+U_in_eV": 3.58, "least_direct_gap_within_one_spin_by_G₀W₀_from_r²SCAN+U_in_eV": 3.67, "splitting_of_the_conduction_edge_between_the_spins_by_G₀W₀_from_r²SCAN+U_in_eV": 0, "splitting_of_the_valence_edge_between_the_spins_by_G₀W₀_from_r²SCAN+U_in_eV": 0, "edges_in_opposite_spins_by_G₀W₀_from_r²SCAN+U": false, "band_gap_of_the_r²SCAN+U_run_from_which_G₀W₀_starts_in_eV": 2.41, "margin_from_the_conduction_edge_up_to_the_lowest_empty_d_level_by_G₀W₀_from_r²SCAN+U_in_eV": 0, "band_gap_by_G₀W₀_from_r²SCAN+U_with_spin–orbit_coupling_in_eV": 3.57, "splitting_of_the_conduction_edge_between_the_spins_by_G₀W₀_from_r²SCAN+U_with_spin–orbit_coupling_in_eV": 0, "margin_from_the_conduction_edge_up_to_the_lowest_empty_d_level_by_G₀W₀_from_r²SCAN+U_with_spin–orbit_coupling_in_eV": 0}, "notes_on_the_results": {"notes": ["G₀W₀ from r²SCAN+U, by VASP, on its structure and magnetic order from r²SCAN+U, with the screening's full dependence on frequency and without spin–orbit coupling or phonons. The start has a U of 3 eV on Cu and 3 eV on W, on which the result depends. G₀W₀'s self-energy takes that term's place.", "Band gap by G₀W₀: 3.58 eV, indirect. The least direct gap is 3.67 eV. That is in the zone of the magnetic cell, which is twice as large as the crystal's primitive cell and folds its bands.", "By their charge within the atoms' spheres, at the nearest k-points that were calculated, the states at the top are 56% O p and 29% Cu d, and those at the bottom 58% Cu d, 18% W d and 14% O p. In these runs r²SCAN+U's own gap is 2.41 eV. The electrons' permittivity ε∞, in the RPA on r²SCAN+U's orbitals, is 4.8 on the finest mesh. The quasiparticles' weights Z are 0.73 at the top and 0.71 at the bottom.", "Convergence: meshes of 8 and 12 k-points, with the screening and the empty bands cut off at 100 eV, put the two edge states 3.92 eV apart. Extrapolating the mesh changes that by +0.02 eV, and extrapolating the basis by −0.36 eV. These steps are numerical, and only their sum is G₀W₀'s gap. The basis's effect was found on a coarse mesh, with cutoffs of up to 320 eV, and carried to these states by a fit on their orbitals. The gap's numerical error is about ±0.09 eV, mostly from the basis.", "With spin–orbit coupling and the spins along c, the gap is 3.57 eV. The shifts are those of like states in self-consistent r²SCAN+U, at the edges' k-points and others near them in energy. That run has a U of 4 eV, starts from the collinear filling of the d orbitals, and tries no other."], "on_the_method": {"caveats": ["Its least direct gap is in the zone of its magnetic cell, which is larger than the crystal's primitive cell and folds its bands, so an indirect gap can appear direct.", "The gap's numerical error is about ±0.09 eV, mostly from the basis."], "uncertainty_of_the_calculation": {"band gap": "0.09 eV"}}}, "run_times": {"this_calculation": ["Our DFT code, r²SCAN+U single point with band energies (24 atoms, 160 k-points, bands at 5 k-points, spin-polarised): 45 s on 16 vCPUs (Intel Xeon)."]}}